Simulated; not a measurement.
{"property": "migration barrier of a dopant or an impurity", "host": "CdTe", "host_structure": "zinc-blende", "guest": "Zr", "defect": "interstitial Zr", "charge": 4, "unpaired_electrons": 0, "choice_of_charge": "A rough first look in r²SCAN tried the charges +4, +3, +2, +1 and 0. This one was taken as the lowest of those over part of the gap. It needn't be the stable one at a given Fermi level.", "definition": "The highest point of the lowest path that was found on which the guest can travel without end in at least one direction, counted from the defect's lowest form (a form is a relaxed local minimum), at a fixed charge and spin. As for diffusion in equilibrium, the path needn't pass through that form, though a guest that starts there has to get out of it first. The guest may take a host atom's site while that atom stays beside it (within 3.3 Å for the lowest form, unless the path has a lower one, and about 4.7 Å on the way, or 0.3 Å more in the larger cell). It leaves out the energy to form the defect, and any trapping at others.", "method": "Plane-wave PAW DFT in our DFT code, on the host's r²SCAN lattice, with the supercell fixed and all atoms free. Forms were relaxed from many starts and joined by climbing-image elastic bands, in r²SCAN at 420 eV, in 64 sites with 2×2×2 k-points. The search then went on from its low forms and hops in 128 sites with one mean-value k-point. In all it took 87 relaxations and 59 bands in r²SCAN. r²SCAN's barrier is from single points on the deciding structures, at 520 eV with 2×2×2 k-points. HSE06's adds to each of those the change from r²SCAN to HSE06 in the 64-site cell, where both relaxed the forms and the bands. HSE06 had no search of its own. The barrier has no spin polarisation. Single points at 420 eV, with the searches' k-points, then tested the lowest form and the highest saddle against r²SCAN's triplet and, if that lay under 2.5 eV above, against a start with opposite spins. Warnings about magnetism can come from those. A charged cell has a uniform background, and no correction, which would nearly cancel in a barrier. There is no zero-point, thermal, spin–orbit or added dispersion term.", "known_errors": "Against measured barriers of interstitials, r²SCAN missed 13 in covalent semiconductors, mostly silicon, by 0.11 eV on average (at worst 0.75 too low); 5 of H, Li and He in TiO₂, SnO₂ and In₂O₃ by 0.42 eV on average (at worst 1.15 too low); and 10 loosely measured ones, most in nitrides, by 0.43 eV on average (at worst 1.15 too low). HSE06 did about as well. None was of a halogen or in HfO₂, ZrO₂ or Al₂O₃, and a measured barrier can include trapping or be along a harder direction. The search can miss a lower form or path. A second one, with other random starts and twice the effort, moved 3 of 97 barriers by over 0.1 eV. VASP, on the same structures, came within 0.02 eV of 18 r²SCAN barriers of closed-shell defects in hosts with a gap, on average, and 0.11 at worst.", "migration_barrier_eV": {"r2SCAN": 1.53, "HSE06": 1.66}, "r2SCAN_barrier_is_for_travel": "in all three dimensions", "directions": {"about": "These are r²SCAN's as relaxed, and those by extent count from form A. Directions and planes are in the conventional cell, and stand for their equivalents, which together may span more dimensions than one path does. All but the lowest had a lighter search, and so are upper bounds.", "r2SCAN_barriers_by_extent_of_travel_eV": {"in all three dimensions": 1.54}}, "path": {"about": "Structures and energies here are r²SCAN's as relaxed, before the final single points, and energies count from form A. A letter stands for all of a form's copies by symmetry, and a hop may be taken either way. Up to five of the lowest forms are listed, with those on the path. Other atoms than those named may lie well off their sites.", "forms": {"A": {"r2SCAN_energy_eV": 0.0, "is": "Zr between the sites. Nearest to the guest are 4 Te at 2.77 Å."}, "B": {"r2SCAN_energy_eV": 0.36, "is": "Zr on a site of Cd, with a displaced Cd atom 3.4 Å from it. Nearest to the guest are 4 Te at 2.77 to 2.79 Å and 1 Cd at 3.43 Å."}, "C": {"r2SCAN_energy_eV": 0.7, "is": "Zr between the sites. Nearest to the guest are 6 Te at 3.03 to 3.12 Å and 4 Cd at 3.23 to 3.27 Å."}, "D": {"r2SCAN_energy_eV": 1.04, "is": "Zr between the sites, with a displaced Cd atom 4.9 Å from it. Nearest to the guest are 3 Te at 2.82 to 2.95 Å, 1 Te at 3.16 Å, 2 Cd at 3.25 to 3.26 Å, 2 Te at 3.39 to 3.40 Å and 1 Cd at 3.48 Å."}, "E": {"r2SCAN_energy_eV": 1.33, "is": "Zr 0.8 Å from a site of Cd, with a displaced Cd atom 3.6 Å from it. Nearest to the guest are 4 Te at 2.80 to 2.97 Å and 1 Te at 3.24 Å."}}, "hops": [{"hop": 1, "between": ["C", "D"], "largest_moves": "Cd by 2.7 Å", "r2SCAN_energies_along_it_eV": [0.7, 0.79, 0.99, 1.13, 1.13, 1.07, 1.04]}, {"hop": 2, "between": ["D", "E"], "largest_moves": "Zr by 1.9 Å and Te by 1.3 Å", "r2SCAN_energies_along_it_eV": [1.04, 1.1, 1.23, 1.44, 1.54, 1.41, 1.33], "is_the_highest": true}, {"hop": 3, "between": ["B", "E"], "largest_moves": "Te by 1.5 Å and Zr by 0.8 Å", "r2SCAN_energies_along_it_eV": [0.36, 0.44, 0.97, 1.34, 1.33]}], "a_sequence_of_hops_that_repeats": [1, 2, 3, 3, 2, 1], "at_the_highest_saddle": "Nearest to the guest are 4 Te at 2.75 to 2.96 Å.", "r2SCAN_top_of_the_lowest_path_found_that_passes_through_A_as_relaxed_eV": 1.79}, "r2SCAN_as_relaxed_by_sites_in_the_supercell_eV": {"64": 1.59, "128": 1.54, "64, for the larger cell's form and saddle": 1.62}, "structures": {"about": "The cells are the host's r²SCAN ones. The atoms are those within 4.5 Å of the guest, in Å from it, as r²SCAN relaxed them. The saddle needn't lie beside the lowest form.", "space_group": "F-43m (216)", "conventional_cell_ang": [[6.557, 0.0, 0.0], [0.0, 6.557, 0.0], [0.0, 0.0, 6.557]], "supercell_ang": [[0.0, 13.115, 13.115], [13.115, 0.0, 13.115], [13.115, 13.115, 0.0]], "lowest_form": ["Zr 0.00 0.00 0.00", "Te -1.60 -1.60 1.60", "Te -1.60 1.60 -1.60", "Te 1.60 -1.60 -1.60", "Te 1.60 1.60 1.60", "Cd -3.55 0.00 0.00", "Cd 0.01 0.00 3.56", "Cd 0.01 3.56 0.00", "Cd 0.01 -3.56 0.00", "Cd 0.01 0.00 -3.56", "Cd 3.56 0.00 0.00"], "highest_saddle": ["Zr 0.00 0.00 0.00", "Te 1.08 2.51 -0.37", "Te 0.98 -0.97 2.47", "Te -2.51 -1.17 -0.57", "Te 0.71 -0.75 -2.77", "Cd 2.99 0.81 -1.85", "Te -1.95 2.08 2.60", "Cd -0.47 -3.23 -2.13", "Cd -3.88 0.56 1.23", "Cd 2.84 -2.78 1.16"]}, "warnings_in_any_run_including_those_set_aside": {"cutoff_below_recommended": "The cutoff of 420 eV is below the recommended 500 eV.", "changed_orbitals": "An atom's p, d or f electrons moved to other orbitals or atoms between two SCF runs.", "neb_end_point": "The last end point is roughly 0.015 eV above its minimum, with a residual force of 0.0725 eV/Å, so the barrier from this end point is underestimated.", "lost_moment": "An atom or the cell lost its initial magnetic moment."}, "run_times": ["a first look at one charge, with several r²SCAN relaxations side by side, in our DFT code (65 atoms): 2,329 s on 16 vCPUs (AMD EPYC).", "a stretch of the search, which is many r²SCAN relaxations and elastic bands, in our DFT code, 9 runs (65 to 129 atoms): 1,124 to 6,823 s each on 16 vCPUs (AMD EPYC).", "r²SCAN single point, in our DFT code, 2 runs (65 atoms): 204 to 216 s each on 16 vCPUs (AMD EPYC).", "r²SCAN single point, at the higher cutoff and on the finer mesh, in our DFT code, 5 runs (129 atoms): 376 to 489 s each on 16 vCPUs (AMD EPYC).", "relaxations in r²SCAN and then in HSE06, in our DFT code (65 atoms): 844 s on 16 vCPUs (AMD EPYC).", "elastic bands in r²SCAN and then in HSE06, with their ends' relaxations, in our DFT code, 4 runs (65 atoms): 1,150 to 1,665 s each on 32 vCPUs (AMD EPYC).", "HSE06 single point, in our DFT code (65 atoms): 692 s on 16 vCPUs (AMD EPYC).", "r²SCAN single points that test a closed shell against spin-polarised states, in our DFT code (129 atoms): 1,377 s on 16 vCPUs (AMD EPYC).", "r²SCAN and HSE06 single points that test a closed shell against spin-polarised states, in our DFT code, 2 runs (65 atoms): 3,947 to 4,442 s each on 16 vCPUs (AMD EPYC)."]}